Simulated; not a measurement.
{"formula": "Nd3SbO7", "space_group": "Cmcm", "property": "large polarons", "method": {"name": "r²SCAN, by Fröhlich's model and Feynman's solution of it, from the band masses, the Born charges and the vibrations at Γ", "program": "our DFT code", "known_error": "In our tests on six simple semiconductors and halides, the electrons' coupling lay within 20% of the value that follows from measurements in five (listed by Devreese, arXiv:cond-mat/0004497) and was half of it in CuCl (whose measured phonon we took from memory), and holes, edges of d or f bands and compounds of Pb, Bi or Po weren't tested; none of those tests used our PAW files with 4f in the core."}, "notes": ["The values leave out spin–orbit coupling.", "The remaining notes are on the crystal's structure and ground state.", "Nd is calculated as trivalent, with its 4f electrons held in the core, so their moment and levels are left out. Its PAW file is pslibrary's, regenerated with an added f projector that was set by agreement with VASP.", "The gap in r²SCAN is usually too narrow, but the 4f levels that are left out, above all Pr's and Tb's, can really lie inside a wide gap, and make the real one narrower still.", "The ground state's values with spin–orbit coupling are our DFT code's without it, plus the changes that VASP finds in r²SCAN, since our DFT code can't add it with our PAW files that hold 4f electrons in the core."], "caution": "Some of these results are doubtful; see the notes after them.", "structure": {"cell": {"a": 10.939, "b": 7.546, "c": 7.664}, "sites": [["Nd", "4a", 0, 0, 0], ["Nd", "8g", 0.2267, 0.2939, 0.25], ["Sb", "4b", 0, 0.5, 0], ["O", "4c", 0, 0.4206, 0.25], ["O", "8g", 0.1317, 0.0212, 0.25], ["O", "16h", 0.1258, 0.3144, 0.5345]], "relaxed_in": "r²SCAN", "starting_structure": "a calculated one from the Materials Project"}, "values": {"electron_frohlich_coupling": null, "electron_polaron_binding_meV": null, "electron_polaron_mass_m_e": null, "hole_frohlich_coupling": null, "hole_polaron_binding_meV": null, "hole_polaron_mass_m_e": null, "mean_longitudinal_polar_phonon_meV": null}, "ground_state": {"method": "r²SCAN", "program": "our DFT code", "energy_above_hull_meV_per_atom": 0, "magnetic_order_without_4f_moments": "none"}, "notes_on_the_results": {"notes": ["A vibration at Γ is imaginary, at 28i cm⁻¹, so the crystal would distort. That vibration's kinetic energy is 78% Nd and 15% O. The model can't be solved with that vibration. ε∞, which doesn't depend on the vibrations, is 4.14."]}, "run_times": {"this_property": ["Our DFT code, r²SCAN DFPT Γ-point phonons, permittivity and Born charges with their ground state (22 atoms, 36 k-points, 144-point k-mesh for the field's response in a reduced basis): 6.2 min on 16 vCPUs (AMD EPYC).", "Our DFT code, r²SCAN single point with band energies, 2 runs (22 atoms, 36 k-points, bands at 56 k-points): 8 to 10 s each on 16 vCPUs (AMD EPYC).", "Together these used 1.7 vCPU-hours."]}}